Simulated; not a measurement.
{"material": "AlN with Si on 6.25% of the cation sites and compensating vacancies on 2.08% of the cation sites, stress-free", "series": ["AlN with 3 X on cation sites and 1 cation vacancy, in a cell of 48 formula units, stress-free: the element X changes", "Wurtzites with 3 Si on cation sites and 1 cation vacancy, in a cell of 48 formula units, stress-free: the host changes", "AlN with 3n Si on cation sites and n cation vacancies, in a cell of 48 formula units, stress-free: the number n changes"], "method": "Plane-wave PAW DFT in our DFT code, with static nuclei, in a neutral periodic cell of 48 formula units, Al44Si3N48. Structures were searched with the learned potential PET-MAD, which also proposed the steps, and relaxed on r²SCAN+rVV10's forces at the k-point (¼, ¼, ¼). Values in r²SCAN, PBEsol and LDA are each relaxed again in that functional, on its own lattice, and HSE06's are single points on the r²SCAN+rVV10 structures. Energies, gaps and charges are taken on four k-points that include Γ, after a search for lower electronic states, which also tries spin in the main method, and in the others if the gap is narrow. A gap is between the last filled and the first empty level there, a defect's included. The smooth cutoff is centred at 570 eV, or 510 eV in HSE06. The cell's size and c/a are free, and it keeps its hexagonal or cubic shape. The cations are in one fixed quasi-random arrangement. Coordinations are Hoppe's effective ones, with their weighted bond lengths. PET-MAD tried each compensating vacancy or guest anion on each site in turn, separately in each stress-free phase. The layered structure is the wurtzite's own cell, relaxed with each column's mean buckling held at zero, so it needn't be a minimum. Rock salt and zinc blende have a quasi-random arrangement of their own. Two cells' levels are lined up by the mean electrostatic potential at their N atoms. There is no vibrational, surface or interface energy.", "known_errors": ["The checks against measurements give mean differences, for r²SCAN+rVV10 unless another method is named. Our marks were set beforehand. A value's is in brackets, and changes between compositions or stresses have to be within 50% of their size, with 80% going the right way.", "The lattice constant a, against AlScN and GaScN films: 0.8% off on 13 values (mark 1%); the changes are 31% off; 9 of 9 go the right way. This met our marks.", "The ratio c/a, against AlScN, AlBN, GaScN and ZnMgO films: 0.9% off on 20 values (mark 1.5%); the changes are 33% off; 12 of 12 go the right way. This met our marks.", "The HSE06 gap, against AlScN, AlBN, AlYN and ZnMgO films: 12% off on 13 values (mark 10%); the changes are 39% off; 7 of 8 go the right way. This missed our marks.", "The dopant's share past which rock salt is lower than wurtzite, against where it first appears in films: 33% off on 4 values (mark 25%). This missed our marks. It's 49% against 35 to 40% in AlScN, 37% against 58% in ZnMgO, and 19% against 30% in AlCrN.", "Other dopants weren't checked, nor the effects of vacancies or strain.", "VASP's r²SCAN+rVV10 differs by 1% on 7 energies (of 339 meV per formula unit on average).", "In undoped crystals, on 33 energies (of 350 meV per formula unit on average), the differences from the RPA are 3% for r²SCAN+rVV10, 5% for r²SCAN, 9% for PBEsol, 6% for LDA and 4% for HSE06.", "A doped cell's stress-free phases are searched twice, the second time harder. So a lower form may remain.", "Another quasi-random arrangement of the dopants changed 36 energies between phases by 5% on average, and 27 meV per formula unit at most."], "energy_over_the_wurtzite_phase_meV_per_formula_unit": {"layered hexagonal (held flat)": {"r²SCAN+rVV10": 217.0, "r²SCAN": 227.3, "PBEsol": 182.4, "LDA": 178.5, "HSE06": 215.1, "methods_agree_on_the_sign": "yes"}, "rock salt": {"r²SCAN+rVV10": 301.5, "r²SCAN": 342.8, "PBEsol": 205.9, "LDA": 190.7, "HSE06": 290.6, "methods_agree_on_the_sign": "yes"}, "zinc blende": {"r²SCAN+rVV10": 51.3, "r²SCAN": 51.8, "PBEsol": 48.1, "LDA": 48.7, "HSE06": 56.0, "methods_agree_on_the_sign": "yes"}}, "lowest_of_these": {"r²SCAN+rVV10": "wurtzite", "r²SCAN": "wurtzite", "PBEsol": "wurtzite", "LDA": "wurtzite", "HSE06": "wurtzite"}, "changes": {"from": "AlN, stress-free", "the layered hexagonal (held flat) phase's energy over the wurtzite phase's, in meV per formula unit": {"r²SCAN+rVV10": -0.4, "r²SCAN": -0.1, "PBEsol": -2.3, "LDA": -2.7, "HSE06": -0.8, "methods_agree_on_the_sign": "too close to tell"}, "the rock salt phase's energy over the wurtzite phase's, in meV per formula unit": {"r²SCAN+rVV10": 0.6, "r²SCAN": 0.6, "PBEsol": -2.8, "LDA": -3.3, "HSE06": 0.2, "methods_agree_on_the_sign": "too close to tell"}, "the zinc blende phase's energy over the wurtzite phase's, in meV per formula unit": {"r²SCAN+rVV10": 3.4, "r²SCAN": 3.5, "PBEsol": 3.6, "LDA": 3.6, "HSE06": 3.7, "methods_agree_on_the_sign": "yes"}, "the wurtzite phase's gap, in eV": {"r²SCAN+rVV10": -1.62, "r²SCAN": -1.63, "PBEsol": -1.51, "LDA": -1.56, "HSE06": -1.6, "methods_agree_on_the_sign": "yes"}, "the wurtzite phase's last filled and first empty levels, in eV": {"HSE06": [1.64, 0.03]}}, "phases": {"wurtzite": {"search": "PET-MAD relaxed 91 starts, of which 91 kept this phase, and r²SCAN+rVV10 refined 13.", "r²SCAN+rVV10": {"a_A": 3.095, "c_A": 4.966, "c_over_a": 1.604, "mean_u": 0.3816, "least_and_most_buckling_of_a_column_A": [0.38, 0.69], "volume_per_cation_site_A3": 20.59, "by_element": {"Al": {"coordination": 4.0, "bond_A": 1.885, "bader_charge_e": 2.5}, "Si": {"coordination": 3.9, "bond_A": 1.764, "bader_charge_e": 3.16}, "N": {"coordination": 3.9, "bond_A": 1.875, "bader_charge_e": -2.49}}}, "r²SCAN": {"a_A": 3.098, "c_A": 4.972}, "PBEsol": {"a_A": 3.104, "c_A": 4.976}, "LDA": {"a_A": 3.08, "c_A": 4.938}, "gap_eV": {"r²SCAN+rVV10": 3.27, "r²SCAN": 3.27, "PBEsol": 2.6, "LDA": 2.86, "HSE06": 4.03}, "lowest_sites_found": [{"what": "cation vacancy", "bonded_sites": ["N", "N", "N", "N"], "nearest_dopant_A": 3.1}]}, "layered hexagonal (held flat)": {"r²SCAN+rVV10": {"a_A": 3.275, "c_A": 4.137, "c_over_a": 1.263, "mean_u": 0.5, "least_and_most_buckling_of_a_column_A": [0.0, 0.0], "volume_per_cation_site_A3": 19.21, "by_element": {"Al": {"coordination": 4.6, "bond_A": 1.938, "bader_charge_e": 2.53}, "Si": {"coordination": 4.2, "bond_A": 1.816, "bader_charge_e": 3.16}, "N": {"coordination": 4.5, "bond_A": 1.929, "bader_charge_e": -2.52}}}, "r²SCAN": {"a_A": 3.278, "c_A": 4.143}, "PBEsol": {"a_A": 3.288, "c_A": 4.143}, "LDA": {"a_A": 3.263, "c_A": 4.104}, "gap_eV": {"r²SCAN+rVV10": 3.8, "r²SCAN": 3.81, "PBEsol": 3.13, "LDA": 3.38, "HSE06": 4.54}, "last_filled_and_first_empty_levels'_shifts_from_the_wurtzite_phase_eV": {"HSE06": [-0.25, 0.26]}}, "rock salt": {"search": "PET-MAD relaxed 91 starts, of which 91 kept this phase, and r²SCAN+rVV10 refined 8.", "r²SCAN+rVV10": {"a_A": 4.024, "volume_per_cation_site_A3": 16.29, "by_element": {"Al": {"coordination": 5.9, "bond_A": 2.012, "bader_charge_e": 2.55}, "Si": {"coordination": 5.9, "bond_A": 1.922, "bader_charge_e": 3.16}, "N": {"coordination": 5.8, "bond_A": 2.005, "bader_charge_e": -2.53}}}, "r²SCAN": {"a_A": 4.029}, "PBEsol": {"a_A": 4.035}, "LDA": {"a_A": 4.001}, "gap_eV": {"r²SCAN+rVV10": 4.85, "r²SCAN": 4.84, "PBEsol": 3.97, "LDA": 4.1, "HSE06": 5.49}, "last_filled_and_first_empty_levels'_shifts_from_the_wurtzite_phase_eV": {"HSE06": [-0.7, 0.77]}, "lowest_sites_found": [{"what": "cation vacancy", "bonded_sites": ["N", "N", "N", "N", "N", "N"], "nearest_dopant_A": 2.8}]}, "zinc blende": {"search": "PET-MAD relaxed 91 starts, of which 91 kept this phase, and r²SCAN+rVV10 refined 7.", "r²SCAN+rVV10": {"a_A": 4.354, "volume_per_cation_site_A3": 20.63, "by_element": {"Al": {"coordination": 4.0, "bond_A": 1.886, "bader_charge_e": 2.49}, "Si": {"coordination": 3.9, "bond_A": 1.765, "bader_charge_e": 3.14}, "N": {"coordination": 3.9, "bond_A": 1.876, "bader_charge_e": -2.48}}}, "r²SCAN": {"a_A": 4.359}, "PBEsol": {"a_A": 4.365}, "LDA": {"a_A": 4.331}, "gap_eV": {"r²SCAN+rVV10": 2.23, "r²SCAN": 2.28, "PBEsol": 1.63, "LDA": 1.65, "HSE06": 2.9}, "last_filled_and_first_empty_levels'_shifts_from_the_wurtzite_phase_eV": {"HSE06": [-0.12, -1.25]}, "lowest_sites_found": [{"what": "cation vacancy", "bonded_sites": ["N", "N", "N", "N"], "nearest_dopant_A": 3.1}]}}, "r²SCAN+rVV10_structure_of_the_wurtzite_phase": {"cell_A": [[9.285, 0.0, 0.0], [0.0, 10.721, 0.0], [0.0, 0.0, 9.931]], "fractional_positions": {"Al": "0.0000 0.9998 0.0002; 0.1663 0.2499 0.0016; 0.9983 0.1680 0.2519; 0.1669 0.4176 0.2536; 0.0006 0.0015 0.5017; 0.1652 0.2516 0.4995; 0.9993 0.1666 0.7505; 0.1655 0.4157 0.7498; 0.9992 0.4993 0.0001; 0.1666 0.7498 0.9997; 0.9997 0.6650 0.2502; 0.1681 0.9178 0.2498; 0.9959 0.4989 0.4990; 0.1683 0.7477 0.5004; 0.9987 0.6658 0.7493; 0.1659 0.9150 0.7495; 0.3333 0.9999 0.0004; 0.4997 0.2483 0.9994; 0.3359 0.1676 0.2512; 0.5007 0.4189 0.2552; 0.5040 0.2546 0.4997; 0.3324 0.1694 0.7496; 0.3309 0.4994 0.9997; 0.5008 0.7497 0.9980; 0.3335 0.6642 0.2502; 0.5004 0.9164 0.2511; 0.3396 0.4965 0.4987; 0.5005 0.7467 0.4977; 0.3357 0.6655 0.7500; 0.5017 0.9152 0.7484; 0.6666 0.0000 0.0003; 0.8334 0.2509 0.0006; 0.6670 0.1682 0.2510; 0.8323 0.4196 0.2569; 0.6677 0.0010 0.5002; 0.8333 0.2547 0.4985; 0.6686 0.1682 0.7506; 0.8295 0.4169 0.7459; 0.6671 0.5019 0.9912; 0.8319 0.7494 0.9980; 0.8321 0.9156 0.2521; 0.8310 0.7477 0.4970; 0.6648 0.6626 0.7470; 0.8324 0.9150 0.7491", "Si": "0.3333 0.0003 0.5013; 0.5026 0.4180 0.7518; 0.6660 0.6679 0.2524", "N": "0.9997 0.9983 0.1919; 0.1680 0.2494 0.1932; 0.0018 0.1643 0.4416; 0.1679 0.4185 0.4443; 0.0005 0.9985 0.6918; 0.1665 0.2493 0.6904; 0.0004 0.1660 0.9416; 0.1660 0.4157 0.9400; 0.0011 0.5009 0.1894; 0.1672 0.7514 0.1913; 0.0014 0.6694 0.4398; 0.1771 0.9205 0.4451; 0.0002 0.5005 0.6917; 0.1682 0.7483 0.6908; 0.9997 0.6674 0.9407; 0.1678 0.9168 0.9394; 0.3348 0.9996 0.1905; 0.5013 0.2507 0.1881; 0.3337 0.1554 0.4463; 0.4837 0.4063 0.4336; 0.3341 0.0008 0.6811; 0.4998 0.2588 0.6956; 0.3326 0.1651 0.9391; 0.4955 0.4142 0.9341; 0.3331 0.5005 0.1877; 0.5066 0.7468 0.1907; 0.3333 0.6658 0.4406; 0.4887 0.9222 0.4448; 0.3426 0.4947 0.6959; 0.5000 0.7498 0.6880; 0.3336 0.6667 0.9404; 0.4988 0.9169 0.9391; 0.6660 0.9991 0.1922; 0.8319 0.2510 0.1899; 0.6664 0.1653 0.4418; 0.8470 0.4108 0.4369; 0.6655 0.0009 0.6906; 0.8338 0.2487 0.6910; 0.6666 0.1661 0.9404; 0.8344 0.4159 0.9410; 0.6653 0.5119 0.1886; 0.8254 0.7457 0.1904; 0.6650 0.6899 0.4208; 0.8360 0.9181 0.4421; 0.6559 0.4948 0.7166; 0.8311 0.7480 0.6886; 0.6659 0.6700 0.9387; 0.8332 0.9165 0.9408"}}, "run_times": ["one phase's search with PET-MAD, and its r²SCAN+rVV10 relaxations in our DFT code, 6 runs (95 atoms): 198 to 997 s each on 8 vCPUs (AMD EPYC, Intel Xeon).", "one route's r²SCAN+rVV10 relaxations and elastic bands in our DFT code, with starts and steps from PET-MAD (95 atoms): 757 s on 8 vCPUs (Intel Xeon).", "r²SCAN+rVV10 single points in our DFT code, with a search for lower electronic states and Bader charges (95 atoms): 259 s on 8 vCPUs (AMD EPYC).", "the phases, bands and saddle relaxed again in r²SCAN, in our DFT code, with steps from PET-MAD (95 atoms): 436 s on 8 vCPUs (Intel Xeon).", "r²SCAN single points in our DFT code, with a search for lower electronic states (95 atoms): 227 s on 8 vCPUs (Intel Xeon).", "the phases, bands and saddle relaxed again in PBEsol, in our DFT code, with steps from PET-MAD (95 atoms): 227 s on 8 vCPUs (AMD EPYC).", "PBEsol single points in our DFT code, with a search for lower electronic states (95 atoms): 173 s on 8 vCPUs (Intel Xeon).", "the phases, bands and saddle relaxed again in LDA, in our DFT code, with steps from PET-MAD (95 atoms): 201 s on 8 vCPUs (AMD EPYC).", "LDA single points in our DFT code, with a search for lower electronic states (95 atoms): 71 s on 8 vCPUs (Intel Xeon).", "HSE06 single points in our DFT code, with a search for lower electronic states (95 atoms): 672 s on 16 vCPUs (AMD EPYC)."]}